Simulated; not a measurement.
{"formula": "Tc2Al", "space_group": "I4/mmm", "property": "optical response and colour of a metal", "method": {"name": "r²SCAN", "program": "dft", "known_error": "In our tests on 21 metals, its reflectance near 633 nm missed the measured one by 4 percentage points in the median, but by 19 to 28 in copper, TiN and AuAl₂, and in an earlier test by 38 in VN."}, "notes": ["The spectrum is that of independent particles, without local fields or spin–orbit coupling. The free electrons' damping isn't calculated, but taken as 0.1 eV. The transitions between bands are smeared by 0.1 eV, and their lifetimes, which would smooth peaks and dips, are left out.", "A reflectance is a flat surface's at normal incidence, and the colour is that of its mirror reflection in daylight. They and ε are means over polarisations. The film is free-standing and has that mean ε, and the sunlight is AM1.5G. The sphere is far smaller than the wavelength, and a value for a range is a mean over photon energy.", "The lowest plasmon is taken as the first energy at which ε₁ rises through zero with an ε₂ under 2, or under 5 if that zero is sharp. The strongest peak of energy loss can lie far higher. Over 8 eV ε₁ often grazes zero, so the plasmon can be many eV wide, and another zero could have counted. Its energy hasn't been tested against measurement."], "structure": {"cell": {"a": 2.969, "c": 9.469}, "sites": [["Tc", "4e", 0, 0, 0.3304], ["Al", "2a", 0, 0, 0]], "relaxed_in": "r²SCAN", "starting_structure": "a calculated one from the Materials Project"}, "values": {"unscreened_plasma_energy_of_free_electrons_eV": 4.95, "least_unscreened_plasma_energy_over_polarisations_eV": 4.37, "polarisation_of_plasmon_and_onset": "across c", "lowest_plasmon_eV": 18.86, "interband_onset_eV": null, "reflectance_percent": {"450 nm": 65, "550 nm": 54, "633 nm": 55, "650 nm": 55}, "permittivity_at_633_nm": {"ε1": 17, "ε2": 30}, "interband_ε2": {"0.5 eV": 4.7, "0.75 eV": 7.3, "1 eV": 12, "1.25 eV": 15, "1.5 eV": 21, "2 eV": 29, "3 eV": 35, "5 eV": 11}, "colour_CIELAB": {"L*": 79, "a*": 4, "b*": -8, "C*": 9}, "sunlight_absorbed_by_an_opaque_piece_percent": 45, "daylight_through_a_10_nm_film_percent": 14, "width_of_hyperbolic_range_eV": 0.0, "absorption_of_a_small_sphere_in_water_um2_per_um3": {"400 to 700 nm": 5.3, "700 to 1350 nm": 2.9}, "mean_interband_ε2_from_800_to_2500_nm": 12}, "ground_state": {"method": "r²SCAN", "program": "dft", "energy_above_hull_meV_per_atom": 0, "magnetic_order": "none"}, "notes_on_the_results": {"notes": ["The free electrons' plasma energy is 4.95 eV (5.2 across c and 4.4 along c). The plasmon is given for light polarised across c, where the crystal conducts best. That polarisation's ε₁ first rises through zero at 0.80 eV, but with an ε₂ of 13 that is too damped to count as a plasmon. The lowest zero that is sharp, or has little loss, is the plasmon at 18.86 eV.", "Up to 8 eV, the mean ε₂ of the transitions between bands has local peaks of 30 at 1.9 eV and 43 at 2.7 eV. For light polarised across c, the ε₂ of the transitions between bands is already over 1 at 0.3 eV, the lowest energy that is looked at, so no onset is given. A clear window, in which it stays under 1 just above the plasmon, is looked for only where the plasmon lies under 5 eV.", "At 633 nm, by axis, ε is 16 + 39i across c and 19 + 11i along c. Depending on the polarisation, it reflects 60% across c and 44% along c, a contrast of 16 points.", "Between 0.5 and 5 eV, a small sphere of it in water absorbs with its most prominent peak at 4.36 eV, where its cross-section for each volume is 40 μm² per μm³ and ε is −3.9 + 9.7i for the polarisation that absorbs most. By 5 eV that cross-section has risen further, to 48. The sphere's plasmon needs ε₁ near −3.5 and a small ε₂.", "From 2.72 eV to 3.92 eV, ε₁ is negative for one polarisation and positive for another, and that is the widest of several such stretches. But to count as hyperbolic it has to be larger in size than ε₂ in both, and no such range is 0.05 eV wide. Within that stretch it comes nearest at 3.09 eV, where ε is −9.6 + 29i across c and 13 + 38i along c."]}, "run_times": {"this_property": ["r²SCAN single point with independent-particle optics (3 atoms, 1,728 k-points, 24 empty bands): 1.8 min on 4 vCPUs (AMD EPYC)."]}}